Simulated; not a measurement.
{"formula": "MgPd3", "space_group": "Fm-3m", "property": "Bader charges", "method": {"name": "r²SCAN, with Bader's analysis of the density", "program": "our DFT code", "known_error": "In our tests on over 100 crystals, our DFT code's and VASP's mean charges of an element differed by 0.01 e in the median, and by about 0.3 e at most, in perchlorates, where our DFT code's match a calculation with all the electrons."}, "notes": ["Sites are numbered by element in the order of the structure's list, and are given only where an element's atoms differ by 0.05 e or more.", "A Bader charge is not an oxidation state: in a salt it's usually smaller, and in an alloy it also counts how the atoms share the space.", "Our own script averages the atoms' charges, and gives any maximum of the density on a bond between two like atoms of a non-metal or metalloid to those atoms.", "Electrons between the atoms, as in an electride, count as an atom's unless the density has a maximum there."], "caution": "The crystal's structure or ground state is in some doubt; see the notes after the results.", "structure": {"cell": {"a": 6.26}, "sites": [["Mg", "4a", 0, 0, 0], ["Pd", "4b", 0.5, 0.5, 0.5], ["Pd", "8c", 0.25, 0.25, 0.25]], "relaxed_in": "r²SCAN", "starting_structure": "a calculated one from the Alexandria database"}, "values": {"mean_charges_e": {"Mg": 1.6, "Pd": -0.53}, "charges_of_unlike_sites_e": {"Pd1": -0.3, "Pd2": -0.65}, "mean_basin_volumes_Å3": {"Mg": 5.5, "Pd": 18.6}}, "ground_state": {"method": "r²SCAN", "program": "our DFT code", "energy_above_hull_meV_per_atom": 43, "magnetic_order": "none"}, "notes_on_the_results": {"notes": ["The remaining notes are on the crystal's structure and ground state.", "The crystal lies 43 meV per atom above another structure of this formula, one from the Materials Project in space group I4/mmm."]}, "run_times": {"this_property": ["Our DFT code, r²SCAN single point with Bader charges (4 atoms, 15×15×15 k-mesh): 5 s on 4 vCPUs (AMD EPYC)."]}}